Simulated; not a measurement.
{"formula": "ZnGa2O4", "space_group": "Imma", "property": "point defect", "of": {"defect": "Si on Ga's site", "site": ["Ga", "4e", 0, 0.25, 0.6347]}, "method": {"name": "HSE06 supercell at one k-point, with the atoms held where r²SCAN left them after a search in PBEsol, and corrected for its size", "program": "VASP 6.6.1, with our DFT code for the band gap and the permittivities, and pydefect 0.10.1 for the correction"}, "notes": ["Charges from +1 to −1 were calculated, in a supercell of 84 atoms whose images lie 10.2 Å apart. There, at one mean-value k-point, away from Γ, VASP relaxed twelve defect structures with PBEsol, and then, with r²SCAN, the best at each charge that the defect held. A relaxation stops, often at its first step in the second functional, once it is predicted to gain under 4 meV more in the first or 8 meV in the second, and that gain is counted. One that runs out of steps may have up to 50 meV left. The size correction (after Kumagai and Oba) uses a static permittivity of 10.8 to 11.9 by axis. Of two sites it is on the one that is lowest at a charge of +1, by 0.23 eV in PBEsol. Its other charges were started only there, and on another site its levels may differ.", "Only the nearest neighbours are listed, so longer bonds may be left out.", "The remaining notes are on the crystal's structure and ground state.", "The gap of an oxide of Zn, Cd, In or tetravalent Sn in r²SCAN is often half the real one."], "caution": "Some of these results are doubtful; see the notes after them.", "values": {"host_band_gap_eV": 3.36, "stable_charges": [1, 0], "transition_levels": [{"charges": "+1/0", "above_valence_band_eV": 3.34, "below_conduction_band_eV": 0.03, "kind": "shallow donor"}]}, "structure": {"cell": {"a": 5.811, "b": 5.934, "c": 8.328}, "sites": [["Zn", "4c", 0.25, 0.25, 0.25], ["Ga", "4a", 0, 0, 0], ["Ga", "4e", 0, 0.25, 0.6347], ["O", "8h", 0, 0.005, 0.2354], ["O", "8i", 0.2352, 0.25, 0.9979]], "relaxed_in": "r²SCAN", "starting_structure": "a guess, made by putting other elements into another crystal's structure, and relaxing or resizing it with learned potentials"}, "ground_state": {"method": "r²SCAN", "program": "our DFT code", "energy_above_hull_meV_per_atom": 57, "magnetic_order": "none"}, "notes_on_the_results": {"notes": ["VASP then ran HSE06 on two of the defect's structures and on the perfect cell, with the atoms held. Those are the states that were stable in r²SCAN or might become so, and the hybrid hasn't tested any other charge. The valence-band top is the perfect cell's highest level, moved by r²SCAN's step from its k-point to the true top, and the gap of 3.4 eV is HSE06's by our DFT code.", "As the Fermi level rises through the gap, the defect's charge goes from +1 to 0. (+1/0) is shallow: no deeper state of its electron was found, and a hydrogen-like model with a calculated band mass of 0.26 free-electron masses binds it by roughly 0.027 eV. No negative state was found to be stable in the gap.", "Counting from the valence-band top, the study from r²SCAN's energies, in the same gap, has (+1/0) shallow, about 0.027 eV from the conduction-band bottom by a hydrogen-like model.", "At a charge of +1, it has 4 O at 1.66 to 1.69 Å, where Ga had 4 O at 1.86 to 1.89 Å.", "In HSE06 some of the charge is in a band at a charge of 0, so that state is left out.", "At a charge of −1 the extra electrons spread widely from each of the search's usual starting structures that settled in PBEsol, whose conduction band lies too low. So four distorted starting structures were relaxed again at a k-point where that band lies 0.91 eV higher. The lowest structure that kept those electrons localised was relaxed in r²SCAN at the usual k-point, and kept them there too.", "These further numbers aren't settled. A state at a charge of 0 isn't counted, since some of the charge is in a band. If it is counted, then by HSE06's own states, at +1 and 0, (+1/0) lies 0.79 eV inside the conduction band. The energy of so spread an electron depends on the cell. At its one k-point, the perfect crystal's lowest empty level lies 1.15 eV above the conduction-band bottom, and the electron gains up to 0.15 eV by exchange with itself.", "A shallow level's depth isn't the hybrid's own, since the model takes its mass and permittivity from the study in r²SCAN. HSE06 often makes so wide a gap too narrow, by a few tenths of an eV or, in the widest, by over 2 eV, so levels may lie further from one edge or both than is given, and one just inside the true gap may be missed.", "The remaining notes are on the crystal's structure and ground state.", "The crystal lies 57 meV per atom above another structure of this formula, one from the Materials Project in space group Fd-3m."], "on_the_method": {"known_error": "Twenty donors' levels were 0.13 eV from measured ones on average, but the eight deeper than 0.1 eV were 0.3 off and the worst 1.2."}}, "run_times": {"this_property": ["Our DFT code, r²SCAN single point (14 atoms, 4×4×4 k-mesh): 8 s on 4 vCPUs (AMD EPYC).", "Our DFT code, HSE06 single point (14 atoms, 4×4×4 k-mesh): 16 s on 16 vCPUs (AMD EPYC).", "Our DFT code, r²SCAN single point with band energies (14 atoms, 5×5×5 k-mesh, bands at 4 k-points): 12 s on 4 vCPUs (AMD EPYC).", "Our DFT code, r²SCAN DFPT Γ-point phonons, permittivity and Born charges with their ground state (14 atoms, 5×5×5 k-mesh, further k-points of its own for the field's response): 43 s on 16 vCPUs (AMD EPYC).", "pydefect, finite-size charge corrections, 13 runs: 2 s each on 4 vCPUs, summing to 26 s.", "Its runs, timed or not, include those on the perfect crystal, and the semilocal search for the defect's structures."]}}